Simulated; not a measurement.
{"film": "amorphous In–Ga–Zn oxide (In:Ga:Zn = 2:1:1)", "defect": "one added H", "method": "Plane-wave PAW DFT in VASP 6.6.1, with the potentials In_d, Ga_d_GW, Zn, O and H, at 450 eV, in a periodic amorphous cell of about 72 metal atoms, made self-consistent at the one k-point (¼, ¼, ¼). Each run begins with a rough one in PBEsol, which in a charged cell gives a BRMIX warning, as it starts from neutral atoms. Every run is a single point at a structure that r²SCAN relaxed in our DFT code, in a cell that a learned potential had quenched. A defect's structure is a minimum from a search about one site. It needn't be the lowest there, nor its charge the stable one. The cell has one defect for about 100 O, and a uniform background cancels any charge. Its O are matched to the perfect film's by the least movement, which also names any vacant site, and a distance from the defect is from the nearest of that site and its H. r²SCAN and LAK are meta-GGAs, and HSE06 is a screened hybrid. A quadrupole coupling, as NMR sees it, is C_Q = eQV_zz/h, where V_zz is the largest principal value in size of the electric field gradient at the nucleus, with the atoms at rest and no spin. η is that tensor's asymmetry, from 0 to 1, and near 1 the sign of C_Q means little. Q is 2.85783 for ²H, −25.58 for ¹⁷O, 772 for ¹¹⁵In, 107 for ⁷¹Ga and 122 for ⁶⁷Zn, in mb (Pyykkö, Mol. Phys. 116, 1328, 2018), the last good to 8%. The cores are frozen, so their polarisation is left out. The atoms described are any H, any hydroxyl's O, the nearest metal to any H on metal and, where electrons are trapped, the nearby metal or pair of metals whose spheres gain most s electrons in r²SCAN. Beside an H, those must also match the metals that hold the electrons in our DFT code. If that leaves no O or no metal, the most changed one is added, which is that within 4 Å whose 1s level the defect moves most, up or down. In, Ga and Zn count as bonded to O within 2.65, 2.35 and 2.5 Å, and to H within 2.45, 2.2 and 2.25, and H to O within 1.3.", "film's_making": "The film is modelled by 8 cubic, periodic and stoichiometric cells of 171 atoms, with no surface and no hydrogen of their own. A learned potential cooled each from a melt, at 10 K/ps from 1,900 to 700 K, at no pressure. r²SCAN relaxed the cells to zero pressure, though a cube keeps a shear stress of about 1 GPa, and aged them: it put a vacancy (neutral, and +2) or a proton at each O, or a hydride beside each metal atom, relaxed, undid that and relaxed again, and kept any form that was over 0.04 eV lower with no O–O or metal–metal bond. A wider search can still find lower ones. A sputtered or ALD film isn't made so, and its structure may differ.", "known_errors": "Against PySCF's r²SCAN with all electrons in 11 small molecules, the gradients at In, Ga and Zn were on average 10 to 12% too small with the usual potentials, and 2 to 4% with semicore ones, which free the next s and p shells. With either they were about 4% too small at O, and 3% too large at H. In four cells of amorphous InGaZnO₄, semicore potentials raised In's by 10%, Ga's by 9% and Zn's by 4%. No value here is corrected for that. In five defects' cells with the usual potentials, a cutoff of 600 eV or four k-points moved an element's in r²SCAN by under 1% on average. No larger cell was tried, and no second code has repeated a film.", "lab_check": "Against seven measured couplings of Zn, Ga and O in crystalline oxides and hydroxides, r²SCAN's median miss was 20%, which misses our bar of 15%, LAK's 20% and HSE06's 18%. r²SCAN's were 20 to 26% too small at three Ga, 43% at the one Zn, and up to 17% too large at three O. With semicore potentials, which we tried afterwards, its median miss was 18%. We found none at In or H, or in a film.", "series": "Quadrupole couplings: added H atoms in amorphous In–Ga–Zn oxide (In:Ga:Zn = 2:1:1)", "cell": {"name": "cell 8, site 152", "atoms_with_no_defect": "In36 Ga18 Zn18 O99", "side_Å": 12.94, "film's_density_g/cm³": 6.1}, "charge": "+1", "hydrogen_is": "a hydroxyl", "atoms_within_4_Å_of_the_defect_or_described_below,_by_their_numbers_in_this_cell,_xyz_in_Å": "H 171: 0.00 0.00 0.00; O 155: 0.79 0.46 0.36; O 166: -1.62 -0.78 -0.09; Zn 61: -0.47 -2.40 -0.28; O 152: 1.43 -2.06 0.16; In 8: 0.03 1.87 1.69; Ga 50: -2.23 0.33 -1.46; O 160: 1.42 -0.24 -2.31; In 19: 2.62 -0.40 -0.69; O 123: -0.98 1.39 -2.26; In 33: 1.62 -1.14 2.09; O 158: -0.46 -1.75 2.63; Ga 48: 0.80 1.39 -2.81; In 12: -2.32 -0.89 2.13; O 104: -1.43 2.94 0.43; O 107: 0.90 0.56 3.17; O 81: -1.88 1.21 2.54; O 168: -0.51 -2.72 -2.27; Zn 56: -0.67 3.27 -1.44; O 154: 3.42 -0.05 1.38; O 97: 2.08 2.95 0.90; O 75: 1.22 3.00 -2.11; Zn 60: 0.93 -1.63 -3.38; O 164: -3.62 1.38 -0.88", "about_this_form": ["The film doesn't go back once this defect is undone, so its changes include a lasting rearrangement."], "nuclei": [{"nucleus": "²H of atom 171", "is": "a hydroxyl's H", "neighbours_(and_how_many_O_each_metal_has)": "nearest O at 0.982 and 1.80 Å; its O has In at 2.08 Å (6 O), In at 2.29 Å (6 O), In at 2.51 Å (7 O)", "C_Q_MHz": {"r²SCAN": 0.238, "LAK": 0.237, "HSE06": 0.239}, "η": {"r²SCAN": 0.08, "LAK": 0.08, "HSE06": 0.08}}, {"nucleus": "¹⁷O of atom 155", "is": "a hydroxyl's O", "neighbours_(and_how_many_O_each_metal_has)": "In at 2.08 Å (6 O), In at 2.29 Å (6 O), In at 2.51 Å (7 O); H at 0.982 Å", "from_the_defect_Å": 0.98, "in_the_perfect_film": "In at 2.04 Å (6 O), Zn at 2.09 Å (5 O), In at 2.23 Å (6 O), In at 2.26 Å (7 O)", "moved_from_there_Å": 0.22, "in_the_perfect_film_in_r²SCAN": {"C_Q_MHz": -3.54, "η": 0.07}, "C_Q_MHz": {"r²SCAN": 5.25, "LAK": -5.22, "HSE06": 5.4}, "η": {"r²SCAN": 0.86, "LAK": 0.99, "HSE06": 0.8}}, {"nucleus": "⁶⁷Zn of atom 60", "is": "the most changed metal within 4 Å", "neighbours": "O at 1.82, 1.95, 2.01 and 2.12 Å; nearest metal Ga at 2.83 Å", "from_the_defect_Å": 3.87, "in_the_perfect_film": "O at 1.87, 1.90, 2.02 and 2.07 Å; nearest metal Ga at 2.88 Å", "moved_from_there_Å": 0.28, "in_the_perfect_film_in_r²SCAN": {"C_Q_MHz": -30.2, "η": 0.34}, "C_Q_MHz": {"r²SCAN": -30.8, "LAK": -31.1, "HSE06": -32.2}, "η": {"r²SCAN": 0.58, "LAK": 0.59, "HSE06": 0.57}}], "other_atoms_within_4_Å": {"columns": "the atom (and its neighbours), its distance from the defect in Å, C_Q in MHz in the perfect film in r²SCAN, the same here in r²SCAN, LAK and HSE06, and η here in r²SCAN", "rows": ["O 166 (InGaZn) 1.80 5.11 4.65 4.37 4.82 0.85", "Zn 61 (4 O, was 5 O) 2.46 29.7 -11.4 -11.6 -11.9 0.65", "O 152 (In3Zn) 2.52 1.72 1.75 1.67 1.81 0.12", "In 8 (6 O) 2.52 -261 -199 -197 -208 0.98", "Ga 50 (4 O) 2.68 16.3 16.6 16.7 17.5 0.08", "O 160 (InGaZn, was InGaZn2) 2.72 3.43 5.79 5.40 5.98 0.21", "In 19 (6 O) 2.74 106 175 173 182 0.42", "O 123 (Ga2Zn) 2.83 -5.10 -5.18 -4.91 -5.38 0.82", "In 33 (7 O) 2.88 -166 -167 -166 -176 0.22", "O 158 (In2Zn2) 3.19 2.34 2.32 2.15 2.48 0.73", "Ga 48 (4 O) 3.23 20.0 18.9 18.8 19.5 0.73", "In 12 (6 O) 3.27 102 122 121 126 0.73", "O 104 (In3Zn) 3.29 1.94 1.70 1.66 1.75 0.42", "O 107 (In3Zn) 3.34 2.88 3.34 3.08 3.57 0.19", "O 81 (In4) 3.38 -2.37 -2.26 -2.20 -2.32 0.60", "O 168 (InGaZn2) 3.58 3.88 3.61 3.48 3.71 0.92", "Zn 56 (5 O) 3.64 19.2 14.5 14.8 14.8 0.74", "O 154 (In3Ga) 3.69 1.91 2.02 1.87 2.14 0.83", "O 97 (In4) 3.72 -3.17 -3.30 -3.17 -3.45 0.44", "O 75 (InGaZn) 3.87 4.49 4.49 4.06 4.69 0.61", "O 164 (InGaZn) 3.97 2.25 2.93 2.73 3.10 0.59"]}, "run_times": ["r²SCAN ground state, with core levels and field gradients, in VASP, 2 runs (171 to 172 atoms): 701 to 1,074 s each on 16 vCPUs (AMD EPYC, Intel Xeon).", "LAK ground state, with core levels and field gradients, in VASP (172 atoms): 1,106 s on 16 vCPUs (AMD EPYC).", "HSE06 ground state, with core levels and field gradients, in VASP (172 atoms): 3,801 s on 16 vCPUs (Intel Xeon)."]}